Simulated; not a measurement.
{"formula": "Sr2SnO4", "space_group": "Cmce", "property": "vacancy", "of": {"defect": "O vacancy", "site": ["O", "8e", 0.25, 0.4833, 0.25], "charge": 0}, "method": {"name": "r²SCAN supercell, relaxed in a fixed cell", "program": "dft", "known_error": "In 25 pure metals the vacancy's energy was 0.3 eV from the measured one on average and up to 1.1 eV off, and O's in twelve oxides 0.8 eV and up to 1.9; no alloy or metallic compound was checked, and of magnetic compounds only two oxides, whose O vacancies were 0.3 and 0.9 eV too high."}, "notes": ["It is in a supercell of 84 atoms that repeats every 11.6 Å.", "In the compound the chemical potential of O is at most its element's, and wherever it is lower, the vacancy costs less by as much.", "Only the neutral defect was calculated, though in a crystal with a gap a charged one may cost less.", "An element's sites are numbered in the order in which the structure lists them.", "The values leave out spin–orbit coupling.", "The remaining notes are on the crystal's structure and ground state.", "The gap in r²SCAN is typically 20 to 30% too narrow, by our tests."], "values": {"formation_energy_with_its_atom_put_in_its_element_eV": 4.75, "the_same_with_no_atom_moved_eV": 5.17, "element_as": "O₂ molecules", "change_of_net_moment_muB": 0.0}, "structure": {"cell": {"a": 5.718, "b": 12.535, "c": 5.807}, "sites": [["Sr", "8f", 0, 0.1469, 0.4873], ["Sn", "4a", 0, 0, 0], ["O", "8e", 0.25, 0.4833, 0.25], ["O", "8f", 0, 0.1628, 0.0468]], "relaxed_in": "r²SCAN", "starting_structure": "a calculated one from the Materials Project"}, "ground_state": {"method": "r²SCAN", "program": "dft", "energy_above_hull_meV_per_atom": 0, "magnetic_order": "none"}, "notes_on_the_results": {"notes": ["Of the sites that DFT relaxed, the cheapest is O1.", "Relaxing moves the nearest atoms: 2 Sn by 0.22 Å inwards on average.", "The crystal's gap in r²SCAN is 3.67 eV, and the vacancy leaves 2.0 electrons in it, about 1.6 eV above the valence band.", "A learned potential (PET-OMat) gave DFT its first guesses, and found no other low minimum by pushing the atoms around this vacancy. Also relaxed: O2, 0.28 eV higher (its largest move is Sn's 0.29 Å and its highest filled level lies about 1.7 eV above the valence band)."]}, "run_times": {"this_property": ["The learned potential PET-OMat, relaxations of a supercell with a vacancy (83 atoms, 2 defect positions): 1.8 min on 16 vCPUs (AMD EPYC).", "r²SCAN relaxation in a fixed cell, 3 runs (8 k-points): from 2.9 min (83 atoms, 8 steps) to 3.3 min (84 atoms, 5 steps) on 16 vCPUs (AMD EPYC), summing to 9.3 min.", "r²SCAN single point, 7 runs (83 atoms): from 19 s (8 k-points) to 2.6 min (8 k-points, spin-polarised) on 16 vCPUs, summing to 8.0 min.", "r²SCAN single point, 2 runs (14 atoms): 6 s (48 k-points) and 8 s (96 k-points) on 4 vCPUs (AMD EPYC).", "Together these used 5.1 vCPU-hours.", "Its runs, timed or not, include those on the perfect crystal, but not any shared ones behind its element's energy."]}}